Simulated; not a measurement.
{"formula": "V2MnIr3", "space_group": "Cmmm", "property": "optical response and colour of a metal", "method": {"name": "r²SCAN", "program": "dft", "known_error": "In our tests on 21 metals, its reflectance near 633 nm missed the measured one by 4 percentage points in the median, but by 19 to 28 in copper, TiN and AuAl₂, and in an earlier test by 38 in VN."}, "notes": ["The spectrum is that of independent particles, without local fields or spin–orbit coupling. The free electrons' damping isn't calculated, but taken as 0.1 eV. The transitions between bands are smeared by 0.1 eV, and their lifetimes, which would smooth peaks and dips, are left out.", "A reflectance is a flat surface's at normal incidence, and the colour is that of its mirror reflection in daylight. They and ε are means over polarisations. The film is free-standing and has that mean ε, and the sunlight is AM1.5G. The sphere is far smaller than the wavelength, and a value for a range is a mean over photon energy.", "These are the figures of the magnetic order that is given, and can change much with that order. The plasma energy and colour can be far off if the moments are false.", "The lowest plasmon is taken as the first energy at which ε₁ rises through zero with an ε₂ under 2, or under 5 if that zero is sharp.", "The remaining notes are on the crystal's structure and ground state.", "r²SCAN can give a metal moments that are too large, or that the real one lacks, and can choose the wrong order."], "values": {"unscreened_plasma_energy_of_free_electrons_eV": 4.73, "least_unscreened_plasma_energy_over_polarisations_eV": 3.76, "polarisation_of_plasmon_and_onset": "along a", "lowest_plasmon_eV": null, "interband_onset_eV": null, "reflectance_percent": {"450 nm": 64, "550 nm": 63, "633 nm": 62, "650 nm": 62}, "permittivity_at_633_nm": {"ε1": 8.0, "ε2": 41}, "interband_ε2": {"0.5 eV": 63, "0.75 eV": 45, "1 eV": 40, "1.25 eV": 37, "1.5 eV": 38, "2 eV": 41, "3 eV": 29, "5 eV": 9.7}, "colour_CIELAB": {"L*": 83, "a*": 0, "b*": 0, "C*": 0}, "sunlight_absorbed_by_an_opaque_piece_percent": 37, "daylight_through_a_10_nm_film_percent": 10, "width_of_hyperbolic_range_eV": 0.0, "absorption_of_a_small_sphere_in_water_um2_per_um3": {"400 to 700 nm": 7.5, "700 to 1350 nm": 3.2}, "mean_interband_ε2_from_800_to_2500_nm": 43}, "structure": {"cell": {"a": 3.894, "b": 11.737, "c": 3.6}, "sites": [["V", "4i", 0, 0.3322, 0], ["Mn", "2a", 0, 0, 0], ["Ir", "2c", 0.5, 0, 0.5], ["Ir", "4j", 0, 0.1674, 0.5]], "relaxed_in": "r²SCAN", "starting_structure": "a calculated one from the Alexandria database"}, "ground_state": {"method": "r²SCAN", "program": "dft", "energy_above_hull_meV_per_atom": 11, "magnetic_order": "ferrimagnetic"}, "notes_on_the_results": {"notes": ["The free electrons' plasma energy is 4.73 eV (5.3 along a, 3.8 along b and 5.0 along c). The plasmon is given for light polarised along a, where the crystal conducts best. That polarisation's ε₁ first rises through zero at 1.14 eV, but with an ε₂ of 40 that is too damped to count as a plasmon. That polarisation has no plasmon up to 24 eV.", "For light polarised along a, the ε₂ of the transitions between bands is already over 1 at 0.3 eV, the lowest energy that is looked at, so no onset is given.", "The absorption of a small sphere of it in water has no strong, clear peak between 0.5 and 5 eV, but rises to 49 μm² per μm³ by 5 eV. The sphere's plasmon needs ε₁ near −3.5 and a small ε₂.", "From 0.73 eV to 1.13 eV, ε₁ is negative for one polarisation and positive for another, and that is the widest of several such stretches. But to count as hyperbolic it has to be larger in size than ε₂ in both, and no such range is 0.05 eV wide. Within that stretch it comes nearest at 0.83 eV, where ε is −8.1 + 49i along a, 8.6 + 51i along b and −6.4 + 38i along c."]}, "run_times": {"this_property": ["r²SCAN single point with independent-particle optics (6 atoms, 1,080 k-points, 540-point k-mesh for the optics, 105 bands, k·p interpolation between the k-points, spin-polarised): 2.4 min on 4 vCPUs (AMD EPYC)."]}}